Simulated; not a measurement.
{"title": "On HfF₄(100), one Hf atom takes 2 Br in exchange for the surface's halide", "sort": "ligand exchange", "process": "A model of a step in thermal atomic layer etching. Materials and reagents are varied systematically, so this pair needn't be a known or workable etch.", "surface": "HfF₄(100). The reacting atom is one of the top Hf atoms, chosen for its low coordination. It starts with 6 F as neighbours, of which 1 F is terminal.", "notation": "Each energy is that of its equation's right side less the left, so it's negative where energy is released. What isn't in square brackets is a gas.", "series": [{"series": "On fluorides and fluorinated surfaces, a metal atom takes 2 Br in exchange for the surface's halide", "what_changes": "the surface", "here": "HfF₄(100)"}, {"series": "On surfaces of HfF₄, a metal atom takes 2 Br in exchange for the surface's halide", "what_changes": "the face or the site", "here": "HfF₄(100)"}, {"series": "On HfF₄(100), one Hf atom takes 2 of an anionic ligand in exchange for the surface's halide", "what_changes": "the ligand", "here": "Br"}, {"series": "On HfF₄(100), one Hf atom takes one Br after another", "what_changes": "their number", "here": 2}], "method": {"slab": "The slab was cut from the crystal, at r²SCAN+rVV10's lattice, as a stoichiometric and nonpolar one whose ending the learned potential PET-MAD chose. Both its sides were relaxed in r²SCAN+rVV10 before its lowest atoms were held. For this record DFT relaxed all but the 54 held atoms of the slab's 160 (Hf₃₂F₁₂₈), in a periodic cell of 12.51 by 12.51 Å at 104° (1.52 nm²) that is 32.5 Å high.", "dft": "Plane-wave PAW DFT in our DFT code, with a cutoff of 570 eV (around which the plane waves fade out), the Γ point alone, Gaussian smearing of 0.02 eV and a dipole correction. Each gas is one molecule in a box, at the same cutoff. Structures were converged on r²SCAN+rVV10's own forces, to 0.03 eV/Å unless a doubt says otherwise, by our optimiser, in which a learned potential only chooses the next point. Each energy is then a single point with a search for lower electronic states, magnetic ones included. The values in HSE06-D3(BJ), rev-vdW-DF2, RPBE and ωB97M-V are such single points on r²SCAN+rVV10's structures, and not those methods' own minima or saddles. RPBE has no dispersion term, so can put a state that dispersion binds, as it does a large adsorbed molecule, far too high.", "search": "Each changed surface was searched with the potential PET-MAD-S 1.6, learned from r²SCAN without spin, with D3(BJ) added, in 144 to 480 relaxations from random starts, short hot dynamics, ligands placed anew and hops of anions. Only forms in which every ligand is whole and bonded to the reacting atom, and no other metal atom has moved by over 1.6 Å, were counted. Those counts include a deeper search, from new starts and with more moves of anions, for the surface with 2 Br on its Hf atom and 2 F fewer and the surface without its Hf atom and 4 F. The vacancy was also searched without the limit on moves, which gained 0.1 eV at most. Molecules' shapes and spins were searched with the learned potential OrbMol-v2. DFT relaxed the lowest one or few of each, and its own lowest is given. A lower form may exist.", "crystal": "The bulk crystal is HfF₄ in the space group C2/c, relaxed in r²SCAN+rVV10, with a 3×3×4 mesh of k-points."}, "known_errors": ["This sort missed our check against the temperatures at which chlorosilanes and TiCl₄ begin to etch fluoride powders, which tests only an order. Over 17 cases, the energy of an atom's whole removal from one flat face in r²SCAN+rVV10 put 28 of 38 like pairs (74%) in the measured order, where the mark was 75% and chance gives 50%. Those cases rest on seven slabs, and no other ligand or sort of surface was tested.", "A search with twice the effort and another seed led DFT to a form of one of the changed surfaces over 0.1 eV lower in 11 of 46 repeated cases (by up to 1.33 eV). Those repeats were made without any deeper search. On halides, slabs with 1.5 to 2.1 times the atoms changed 12 cases' energies by 0.076 eV on average (2.1% of their mean size), and by at most 0.22. VASP, on the same structures and where it found the same total moments, changed 26 cases' energies by 0.035 eV on average (1.3% of their mean size), and by at most 0.18. A finer k-mesh changed 24 cases' energies by 0.007 eV on average (0.2% of their mean size), and by at most 0.08.", "With two or more ligands on the atom, one search alone can miss a far lower form. ", "Molecules and crystals passed our check of the changes between like cases, against measured or tabulated enthalpies, which include the vibrations that these energies lack. r²SCAN+rVV10's mean errors, with their shares of the enthalpies' mean size, were 0.17 eV (5%) for 19 sublimations of halides, 0.10 eV (9%) for 13 gaseous dimers and adducts, 0.31 eV (33%) for 9 gas reactions that each exchange two to four F for Cl (half of it from InF₃ alone) and 0.33 eV (35%) for 4 reactions that form gaseous acetylacetonates. In the first two groups its values mostly lie above the enthalpies. On r²SCAN+rVV10's structures the four shares were 4, 8, 50 and 52% in HSE06-D3(BJ); 11, 10, 39 and 46% in rev-vdW-DF2; 43, 42, 41 and 53% in RPBE; 4, 5, 35 and 24% in ωB97M-V.", "Energies are electronic ones, extrapolated to no smearing, with no zero-point, thermal or entropy terms and no spin–orbit coupling. They hold for this slab and coverage, and the slab's size wasn't varied for this case.", "These are differences between minima. No barrier was calculated, nor any decomposition of the ligands, and each gas is the one written molecule, though some would condense or form larger ones."], "values": [{"quantity": "energy to take up the last ligand from its acid", "definition": "[the surface with 1 Br on its Hf atom and 1 F fewer] + HBr → [the surface with 2 Br on its Hf atom and 2 F fewer] + HF", "eV": {"r²SCAN+rVV10": 0.4, "HSE06-D3(BJ)": 0.26, "rev-vdW-DF2": 0.47, "RPBE": 0.76, "ωB97M-V": 0.33}, "agreement": "The 4 methods with dispersion agree on the sign, and span 0.21 eV, or 52% of r²SCAN+rVV10's value. RPBE, without dispersion, has the same sign as r²SCAN+rVV10."}, {"quantity": "energy for the atom to leave with its ligands", "definition": "[the surface with 2 Br on its Hf atom and 2 F fewer] → [the surface without its Hf atom and 4 F] + HfF₂Br₂", "eV": {"r²SCAN+rVV10": 3.37, "HSE06-D3(BJ)": 3.06, "rev-vdW-DF2": 2.39, "RPBE": 0.09, "ωB97M-V": 3.49}, "agreement": "The 4 methods with dispersion agree on the sign, and span 1.10 eV, or 33% of r²SCAN+rVV10's value. RPBE, without dispersion, has the same sign as r²SCAN+rVV10."}, {"quantity": "energy for the atom to leave as its plain halide", "definition": "[the starting surface] → [the surface without its Hf atom and 4 F] + HfF₄", "eV": {"r²SCAN+rVV10": 3.65, "HSE06-D3(BJ)": 3.23, "rev-vdW-DF2": 2.69, "RPBE": 0.81, "ωB97M-V": 3.69}, "agreement": "The 4 methods with dispersion agree on the sign, and span 1.00 eV, or 27% of r²SCAN+rVV10's value. RPBE, without dispersion, has the same sign as r²SCAN+rVV10."}, {"quantity": "energy of the whole removal from this site", "definition": "[the starting surface] + 2 HBr → [the surface without its Hf atom and 4 F] + HfF₂Br₂ + 2 HF", "eV": {"r²SCAN+rVV10": 4.01, "HSE06-D3(BJ)": 3.44, "rev-vdW-DF2": 3.13, "RPBE": 1.25, "ωB97M-V": 4.05}, "agreement": "The 4 methods with dispersion agree on the sign, and span 0.92 eV, or 23% of r²SCAN+rVV10's value. RPBE, without dispersion, has the same sign as r²SCAN+rVV10."}, {"quantity": "energy of the whole removal from the bulk crystal", "definition": "[one Hf atom's share of the bulk crystal] + 2 HBr → HfF₂Br₂ + 2 HF", "eV": {"r²SCAN+rVV10": 3.09, "HSE06-D3(BJ)": 2.6, "rev-vdW-DF2": 2.42, "RPBE": 0.93, "ωB97M-V": 3.14}, "agreement": "The 4 methods with dispersion agree on the sign, and span 0.72 eV, or 23% of r²SCAN+rVV10's value. RPBE, without dispersion, has the same sign as r²SCAN+rVV10."}, {"quantity": "energy to take up the last ligand from another reagent", "definition": "[the surface with 1 Br on its Hf atom and 1 F fewer] + SiBr₄ → [the surface with 2 Br on its Hf atom and 2 F fewer] + SiFBr₃", "eV": {"r²SCAN+rVV10": -0.15, "HSE06-D3(BJ)": -0.14, "rev-vdW-DF2": -0.01, "RPBE": 0.3, "ωB97M-V": -0.2}, "agreement": "The 4 methods with dispersion agree on the sign, and span 0.19 eV, or 127% of r²SCAN+rVV10's value. RPBE, without dispersion, has the opposite sign to r²SCAN+rVV10."}, {"quantity": "energy of the whole removal from this site by that reagent", "definition": "[the starting surface] + 2 SiBr₄ → [the surface without its Hf atom and 4 F] + HfF₂Br₂ + 2 SiFBr₃", "eV": {"r²SCAN+rVV10": 2.91, "HSE06-D3(BJ)": 2.64, "rev-vdW-DF2": 2.17, "RPBE": 0.34, "ωB97M-V": 2.98}, "agreement": "The 4 methods with dispersion agree on the sign, and span 0.81 eV, or 28% of r²SCAN+rVV10's value. RPBE, without dispersion, has the same sign as r²SCAN+rVV10."}], "notes": ["In the search for the surface with 2 Br on its Hf atom and 2 F fewer, the learned potential met a form 0.21 eV below its own lowest, in which a ligand was no longer bonded to the reacting atom, and which DFT didn't calculate. That form was passed over, so the state may be metastable."], "states": {"about": "All of these are r²SCAN+rVV10's, unless a key names another method. An atom's number is its place in the cell, and a bonded neighbour is any atom within about 1.3 times the sum of the covalent radii. A slab's gap and edges are those of the whole thin slab at its k-points, surface states and underside included, so they aren't the material's own. Where a molecule has no bound empty level, its LUMO is a state of its box. The dipole is the whole cell's, and is positive where its positive end is on top. Numbers differ from state to state. Positions are those of the reacting atom, its ligands and their bonded neighbours, or of the atoms around a vacancy, with the vacuum along +z.", "each": [{"state": "the starting surface", "formula": "Hf₃₂F₁₂₈", "bonded_neighbours_Å": {"Hf30": "F148 1.87, F128 2.01, F134 2.02, F117 2.02, F139 2.04, F109 2.11"}, "bonds_that_tie_it_to_the_surface_Å": {"Hf30": [2.01, 2.02, 2.02, 2.04, 2.11]}, "bader_charges_e": {"Hf30": 2.91}, "gap_eV": {"r²SCAN+rVV10": 6.05, "HSE06-D3(BJ)": 7.61}, "band_edges_from_the_vacuum_eV": {"r²SCAN+rVV10": {"highest_filled": -10.83, "lowest_empty": -4.78}, "HSE06-D3(BJ)": {"highest_filled": -11.99, "lowest_empty": -4.38}}, "dipole_e_Å": 0.0, "positions_Å": "Hf30 4.20 6.51 17.83; F109 5.38 6.00 16.17; F117 4.10 4.52 18.15; F128 5.95 7.34 18.35; F134 3.69 8.34 17.14; F139 2.76 6.08 16.46; F148 3.32 6.80 19.46"}, {"state": "the surface with 1 Br on its Hf atom and 1 F fewer", "formula": "Hf₃₂BrF₁₂₇", "other_starts_relaxed_by_dft_lie_higher_by_eV": [0.16, 0.29, 0.36], "bonded_neighbours_Å": {"Hf30": "F128 2.00, F134 2.02, F117 2.02, F139 2.04, F109 2.10, Br160 2.45"}, "bonds_that_tie_it_to_the_surface_Å": {"Hf30": [2.0, 2.02, 2.02, 2.04, 2.1]}, "ligands'_bonds_to_metal_atoms_Å": ["Br: Br160–Hf30 2.45"], "rise_from_its_starting_place_Å": 0.01, "bader_charges_e": {"Hf30": 2.79, "Br160": -0.53}, "gap_eV": {"r²SCAN+rVV10": 3.97, "HSE06-D3(BJ)": 4.96}, "dipole_e_Å": 0.07}, {"state": "the surface with 2 Br on its Hf atom and 2 F fewer", "formula": "Hf₃₂Br₂F₁₂₆", "other_starts_relaxed_by_dft_lie_higher_by_eV": [0.05, 0.14, 0.31, 0.32], "bonded_neighbours_Å": {"Hf30": "F134 2.10, F109 2.11, F128 2.14, F141 2.20, F117 2.21, Br160 2.47, Br159 2.56"}, "bonds_that_tie_it_to_the_surface_Å": {"Hf30": [2.1, 2.11, 2.14, 2.2, 2.21]}, "ligands'_bonds_to_metal_atoms_Å": ["Br: Br159–Hf30 2.56", "Br: Br160–Hf30 2.47"], "rise_from_its_starting_place_Å": 0.08, "bader_charges_e": {"Hf30": 2.69, "Br159": -0.59, "Br160": -0.53, "sum over the ligands": -1.12}, "gap_eV": {"r²SCAN+rVV10": 3.43, "HSE06-D3(BJ)": 4.38}, "band_edges_from_the_vacuum_eV": {"r²SCAN+rVV10": {"highest_filled": -8.2, "lowest_empty": -4.77}, "HSE06-D3(BJ)": {"highest_filled": -8.74, "lowest_empty": -4.36}}, "dipole_e_Å": 0.01, "positions_Å": "Hf30 4.26 6.51 17.91; F109 2.86 6.01 16.41; F117 3.40 4.51 18.28; F128 5.39 6.09 16.15; F134 3.58 8.28 17.03; F141 5.74 8.12 18.13; Br159 6.21 5.30 19.05; Br160 2.87 7.10 19.86"}, {"state": "HBr", "formula": "HBr", "bonded_neighbours_Å": {"H1": "Br2 1.42"}, "bader_charges_e": {"H1": 0.13, "Br2": -0.13}}, {"state": "HF", "formula": "HF", "bonded_neighbours_Å": {"H1": "F2 0.92"}, "bader_charges_e": {"H1": 0.72, "F2": -0.72}}, {"state": "the surface without its Hf atom and 4 F", "formula": "Hf₃₁F₁₂₄", "other_starts_relaxed_by_dft_lie_higher_by_eV": [0.05, 0.13, 0.31], "bonded_neighbours_Å": {"F136": "Hf30 1.91", "F115": "Hf24 1.88", "Hf21": "F126 1.88, F138 1.89, F108 2.01, F109 2.11, F125 2.13, F112 2.14", "Hf24": "F115 1.88, F140 1.89, F141 2.03, F116 2.07, F121 2.11, F130 2.13", "Hf29": "F143 1.86, F129 2.03, F123 2.05, F128 2.06, F127 2.06, F137 2.08", "Hf22": "F52 2.02, F50 2.03, F112 2.04, F53 2.04, F45 2.08, F118 2.08, F111 2.09", "F126": "Hf21 1.88", "Hf25": "F139 1.88, F131 1.91, F122 2.13, F141 2.14, F117 2.15, F114 2.16, F108 2.20"}, "gap_eV": {"r²SCAN+rVV10": 5.8, "HSE06-D3(BJ)": 7.39}, "dipole_e_Å": -0.1, "positions_Å": "Hf21 -1.84 -3.47 17.81; Hf22 -2.16 -6.42 15.01; Hf24 2.93 2.53 17.92; Hf25 -0.41 0.39 17.89; Hf29 2.57 10.26 16.90; F115 2.97 4.06 19.01; F126 -1.27 -4.56 19.22; F136 2.88 6.15 16.21"}, {"state": "HfF₂Br₂", "formula": "HfBr₂F₂", "bonded_neighbours_Å": {"Hf1": "F2 1.87, F3 1.87, Br5 2.46, Br4 2.46"}, "bader_charges_e": {"Hf1": 2.52, "F2": -0.68, "F3": -0.68, "Br4": -0.58, "Br5": -0.58}, "homo_lumo_gap_eV": {"r²SCAN+rVV10": 5.67, "HSE06-D3(BJ)": 6.49}, "positions_Å": "Hf1 7.54 7.58 7.43; F2 6.22 6.83 6.33; F3 7.20 9.42 7.55; Br4 7.40 6.57 9.67; Br5 9.75 7.23 6.41"}, {"state": "HfF₄", "formula": "HfF₄", "bonded_neighbours_Å": {"Hf1": "F5 1.89, F2 1.89, F4 1.89, F3 1.89"}, "bader_charges_e": {"Hf1": 2.78, "F5": -0.69}}, {"state": "SiBr₄", "formula": "SiBr₄", "bonded_neighbours_Å": {"Si1": "Br4 2.19, Br3 2.19, Br5 2.19, Br2 2.19"}, "bader_charges_e": {"Si1": 2.72, "Br5": -0.68}}, {"state": "SiFBr₃", "formula": "SiBr₃F", "bonded_neighbours_Å": {"Si1": "F2 1.58, Br3 2.18, Br4 2.18, Br5 2.18"}, "bader_charges_e": {"Si1": 2.94, "F2": -0.86, "Br5": -0.69}}]}, "run_times": ["r²SCAN+rVV10 relaxation in our DFT code, with the learned potential PET-MAD choosing the steps, 18 runs (155 to 160 atoms): 59 to 285 s each on 16 vCPUs (AMD EPYC, Intel Xeon).", "r²SCAN+rVV10 single point in our DFT code, with a search for lower electronic states, 18 runs (155 to 160 atoms): 144 to 531 s each on 16 vCPUs (AMD EPYC, AMD EPYC 9755, Intel Xeon).", "search for low forms with the learned potential PET-MAD and D3(BJ), 5 runs (155 to 160 atoms): 1,470 to 5,680 s each on 16 vCPUs (AMD EPYC, Intel Xeon).", "search for low forms with the learned potential PET-MAD and D3(BJ), 3 runs (155 to 160 atoms): 2,916 to 3,122 s each on 32 vCPUs (AMD EPYC).", "rev-vdW-DF2 single point in our DFT code, with a search for lower electronic states, 5 runs (155 to 160 atoms): 68 to 268 s each on 16 vCPUs (AMD EPYC, Intel Xeon).", "RPBE single point in our DFT code, with a search for lower electronic states, 5 runs (155 to 160 atoms): 55 to 104 s each on 16 vCPUs (AMD EPYC).", "HSE06-D3(BJ) single point in our DFT code, with a search for lower electronic states, 3 runs (155 to 160 atoms): 24 to 29 s each on one H200.", "ωB97M-V single point in our DFT code, with a search for lower electronic states, 3 runs (155 to 160 atoms): 70 to 75 s each on one H200.", "HSE06-D3(BJ) single point in our DFT code, with a search for lower electronic states (160 atoms): 2,260 s on 16 vCPUs (Intel Xeon).", "a run of our DFT code that needed more memory (160 atoms): 1,596 s on 16 vCPUs (AMD EPYC).", "ωB97M-V single point in our DFT code, with a search for lower electronic states (160 atoms): 5,083 s on 32 vCPUs (AMD EPYC 9755).", "search for a molecule's low forms with the learned potential OrbMol-v2, 6 runs (2 to 5 atoms): 9 to 16 s each on 8 vCPUs (AMD EPYC, Intel Xeon).", "r²SCAN+rVV10 relaxation of a molecule in our DFT code, with the learned potential OrbMol-v2 choosing the steps, 6 runs (2 to 5 atoms): 12 to 38 s each on 16 vCPUs (AMD EPYC, Intel Xeon).", "r²SCAN+rVV10 single point of a molecule in our DFT code, with a search for lower electronic states, 6 runs (2 to 5 atoms): 32 to 57 s each on 8 vCPUs (AMD EPYC).", "rev-vdW-DF2 single point of a molecule in our DFT code, with a search for lower electronic states, 6 runs (2 to 5 atoms): 18 to 74 s each on 8 vCPUs (AMD EPYC, Intel Xeon).", "RPBE single point of a molecule in our DFT code, with a search for lower electronic states, 6 runs (2 to 5 atoms): 9 to 40 s each on 8 vCPUs (AMD EPYC, Intel Xeon).", "HSE06-D3(BJ) single point of a molecule in our DFT code, with a search for lower electronic states, 2 runs (2 atoms): 19 to 21 s each on 8 vCPUs (AMD EPYC).", "ωB97M-V single point of a molecule in our DFT code, with a search for lower electronic states, 2 runs (2 atoms): 59 to 66 s each on 8 vCPUs (AMD EPYC).", "HSE06-D3(BJ) single point in our DFT code, with a search for lower electronic states (155 atoms): 26 s on one H100.", "ωB97M-V single point in our DFT code, with a search for lower electronic states (155 atoms): 77 s on one H100.", "HSE06-D3(BJ) single point of a molecule in our DFT code, with a search for lower electronic states (5 atoms): 83 s on 16 vCPUs (Intel Xeon).", "ωB97M-V single point of a molecule in our DFT code, with a search for lower electronic states (5 atoms): 133 s on 16 vCPUs (AMD EPYC 9755).", "HSE06-D3(BJ) single point of a molecule in our DFT code, with a search for lower electronic states, 3 runs (5 atoms): 11 s each on one H200.", "ωB97M-V single point of a molecule in our DFT code, with a search for lower electronic states, 2 runs (5 atoms): 17 s each on one H100.", "ωB97M-V single point of a molecule in our DFT code, with a search for lower electronic states (5 atoms): 17 s on one H200.", "r²SCAN+rVV10 single point of the bulk crystal in our DFT code, with a search for lower electronic states (30 atoms): 32 s on 16 vCPUs (AMD EPYC).", "rev-vdW-DF2 single point of the bulk crystal in our DFT code, with a search for lower electronic states (30 atoms): 13 s on 16 vCPUs (AMD EPYC).", "RPBE single point of the bulk crystal in our DFT code, with a search for lower electronic states (30 atoms): 12 s on 16 vCPUs (AMD EPYC).", "HSE06-D3(BJ) single point of the bulk crystal in our DFT code, with a search for lower electronic states (30 atoms): 26 s on one H200.", "ωB97M-V single point of the bulk crystal in our DFT code, with a search for lower electronic states (30 atoms): 43 s on one H200."]}